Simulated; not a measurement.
{"formula": "Y4ZrN5", "space_group": "I4/m", "property": "shifts of the vibrations at Γ with pressure", "method": {"name": "harmonic modes at Γ, from force constants by perturbation theory in r²SCAN, in cells with 2% less and more volume, with the shape and atoms relaxed", "program": "The DFT code, with our own scripts for the modes and their slopes", "known_error": "In our only test on a metal, Sb, the slope was nearly twice the measured one, while in 14 insulators without moments, half of 62 measured slopes, all under 10 cm⁻¹ per GPa, were met within 0.4."}, "notes": ["A Grüneisen parameter is −d ln ν/d ln V, and a slope is that times the frequency over the bulk modulus, both at zero pressure and 0 K.", "In our tests, two codes' Grüneisen parameters differed by up to 0.15 for lines above 170 cm⁻¹, and mostly by up to 0.4 for those from 90 to 150, and none under 90 was compared. For a line near 90 cm⁻¹ that pressure softens fast, they were −5.9 and −4.4.", "In our tests on 20 non-magnetic metals in r²SCAN, 1.5 times the k-points along each axis changed the highest line's Grüneisen parameter by 3% or less in 18, and by 10 and 14% in the other two.", "The k-points can move a metal's low modes far: in our tests a denser mesh raised one by half in one metal, and made a large imaginary one real in another."], "caution": "Some of these results are doubtful; see the notes after them.", "values": {"highest_mode_slope_cm-1_per_GPa": 3.6, "highest_mode_gruneisen_parameter": 1.32, "least_gruneisen_parameter_of_modes_from_50_cm-1": 1.17, "modes": [{"frequency_cm-1": 91, "symmetry": "Au", "allowed_in": "infrared", "gruneisen_parameter": 17.9, "slope_cm-1_per_GPa": 8.8, "kinetic_energy_and_motion": "Zr 66%, N 25%; stretches Zr–N"}, {"frequency_cm-1": 175, "symmetry": "Eu", "allowed_in": "infrared", "gruneisen_parameter": 2.56, "slope_cm-1_per_GPa": 2.4, "kinetic_energy_and_motion": "Y 57%, Zr 40%"}, {"frequency_cm-1": 181, "symmetry": "Ag", "allowed_in": "Raman", "gruneisen_parameter": 1.82, "slope_cm-1_per_GPa": 1.8, "kinetic_energy_and_motion": "Y 100%"}, {"frequency_cm-1": 194, "symmetry": "Bg", "allowed_in": "Raman", "gruneisen_parameter": 1.84, "slope_cm-1_per_GPa": 1.9, "kinetic_energy_and_motion": "Y 100%"}, {"frequency_cm-1": 209, "symmetry": "Bu", "allowed_in": "neither Raman nor infrared", "gruneisen_parameter": 1.35, "slope_cm-1_per_GPa": 1.5, "kinetic_energy_and_motion": "Y 99%"}, {"frequency_cm-1": 211, "symmetry": "Eg", "allowed_in": "Raman", "gruneisen_parameter": 1.21, "slope_cm-1_per_GPa": 1.4, "kinetic_energy_and_motion": "Y 100%"}, {"frequency_cm-1": 236, "symmetry": "Bg", "allowed_in": "Raman", "gruneisen_parameter": 1.9, "slope_cm-1_per_GPa": 2.4, "kinetic_energy_and_motion": "Y 97%"}, {"frequency_cm-1": 243, "symmetry": "Eu", "allowed_in": "infrared", "gruneisen_parameter": 1.89, "slope_cm-1_per_GPa": 2.5, "kinetic_energy_and_motion": "Y 56%, Zr 39%"}, {"frequency_cm-1": 249, "symmetry": "Ag", "allowed_in": "Raman", "gruneisen_parameter": 1.55, "slope_cm-1_per_GPa": 2.1, "kinetic_energy_and_motion": "Y 100%"}, {"frequency_cm-1": 304, "symmetry": "Au", "allowed_in": "infrared", "gruneisen_parameter": 1.5, "slope_cm-1_per_GPa": 2.5, "kinetic_energy_and_motion": "N 69%, Y 19%; stretches Zr–N"}, {"frequency_cm-1": 341, "symmetry": "Eu", "allowed_in": "infrared", "gruneisen_parameter": 2.14, "slope_cm-1_per_GPa": 3.9, "kinetic_energy_and_motion": "N 83%, Y 17%; stretches Y–N"}, {"frequency_cm-1": 383, "symmetry": "Bg", "allowed_in": "Raman", "gruneisen_parameter": 1.67, "slope_cm-1_per_GPa": 3.5, "kinetic_energy_and_motion": "N 97%; stretches Zr–N and Y–N"}, {"frequency_cm-1": 411, "symmetry": "Bu", "allowed_in": "neither Raman nor infrared", "gruneisen_parameter": 1.63, "slope_cm-1_per_GPa": 3.6, "kinetic_energy_and_motion": "N 99%; stretches Y–N"}, {"frequency_cm-1": 415, "symmetry": "Au", "allowed_in": "infrared", "gruneisen_parameter": 1.53, "slope_cm-1_per_GPa": 3.4, "kinetic_energy_and_motion": "N 92%; stretches Y–N"}, {"frequency_cm-1": 422, "symmetry": "Eg", "allowed_in": "Raman", "gruneisen_parameter": 1.53, "slope_cm-1_per_GPa": 3.5, "kinetic_energy_and_motion": "N 100%; stretches Y–N"}, {"frequency_cm-1": 435, "symmetry": "Ag", "allowed_in": "Raman", "gruneisen_parameter": 1.41, "slope_cm-1_per_GPa": 3.3, "kinetic_energy_and_motion": "N 100%; stretches Y–N"}, {"frequency_cm-1": 453, "symmetry": "Eu", "allowed_in": "infrared", "gruneisen_parameter": 1.33, "slope_cm-1_per_GPa": 3.2, "kinetic_energy_and_motion": "N 97%; stretches Y–N"}, {"frequency_cm-1": 480, "symmetry": "Ag", "allowed_in": "Raman", "gruneisen_parameter": 1.41, "slope_cm-1_per_GPa": 3.6, "kinetic_energy_and_motion": "N 100%; stretches Zr–N and Y–N"}, {"frequency_cm-1": 499, "symmetry": "Bg", "allowed_in": "Raman", "gruneisen_parameter": 1.17, "slope_cm-1_per_GPa": 3.1, "kinetic_energy_and_motion": "N 100%; stretches Y–N"}, {"frequency_cm-1": 503, "symmetry": "Eu", "allowed_in": "infrared", "gruneisen_parameter": 1.32, "slope_cm-1_per_GPa": 3.6, "kinetic_energy_and_motion": "N 99%; stretches Y–N"}], "bulk_modulus_GPa": 186, "percent_change_of_axes_for_1_percent_of_volume": {"a": 0.33, "c": 0.34}}, "structure": {"cell": {"a": 7.617, "c": 4.824}, "sites": [["Y", "8h", 0.2008, 0.3996, 0], ["Zr", "2a", 0, 0, 0], ["N", "2b", 0, 0, 0.5], ["N", "8h", 0.0953, 0.7132, 0]], "relaxed_in": "r²SCAN", "starting_structure": "a calculated one from the Alexandria database"}, "ground_state": {"method": "r²SCAN", "program": "dft", "energy_above_hull_meV_per_atom": 9, "magnetic_order": "none"}, "notes_on_the_results": {"notes": ["If it's really a metal, free electrons largely hide the infrared lines.", "A separate calculation of its harmonic spectrum, by frozen waves, found no imaginary mode at its own wavevectors."]}, "run_times": {"this_property": ["r²SCAN relaxation in a fixed cell, 5 runs (10 atoms, 640 k-points): from 7 s (2 steps) to 12 s (4 steps) on 16 vCPUs (AMD EPYC), summing to 46 s.", "r²SCAN DFPT Γ-point phonons with their ground state, 3 runs (10 atoms, 640 k-points): 6.9 to 9.3 min each on 16 vCPUs (AMD EPYC), summing to 24 min.", "Together these used 6.6 vCPU-hours."]}}